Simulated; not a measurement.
{"formula": "NdPdAs", "space_group": "P6_3/mmc", "property": "Bader charges", "method": {"name": "r²SCAN, with Bader's analysis of the density", "program": "our DFT code", "known_error": "In our tests on ten compounds of lanthanides with 4f in the core, our DFT code's charge on the lanthanide was 0.03 to 0.08 e higher than VASP's, and no other element's differed by more."}, "notes": ["A Bader charge is not an oxidation state: in a salt it's usually smaller, and in an alloy it also counts how the atoms share the space.", "Our own script averages the atoms' charges, and gives any maximum of the density on a bond between two like atoms of a non-metal or metalloid to those atoms.", "Electrons between the atoms, as in an electride, count as an atom's unless the density has a maximum there.", "The remaining notes are on the crystal's structure and ground state.", "Nd is calculated as trivalent, with its 4f electrons held in the core, so their moment and levels are left out. Its PAW file is pslibrary's, regenerated with an added f projector that was set by agreement with VASP."], "values": {"mean_charges_e": {"Nd": 1.69, "Pd": -0.71, "As": -0.98}, "mean_basin_volumes_Å3": {"Nd": 19.4, "Pd": 21.4, "As": 23.6}}, "structure": {"cell": {"a": 4.353, "c": 7.852}, "sites": [["Nd", "2a", 0, 0, 0], ["Pd", "2c", "1/3", "2/3", 0.25], ["As", "2d", "1/3", "2/3", 0.75]], "relaxed_in": "r²SCAN", "starting_structure": "a calculated one from the Materials Project"}, "ground_state": {"method": "r²SCAN", "program": "our DFT code", "energy_above_hull_meV_per_atom": 0, "magnetic_order_without_4f_moments": "none"}, "run_times": {"this_property": ["Our DFT code, r²SCAN single point with Bader charges (6 atoms, 1,008 k-points): 21 s on 4 vCPUs (AMD EPYC)."]}}